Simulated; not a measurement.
{"formula": "C7H5MnNO5", "space_group": "P2_1/c", "property": "band gap and magnetic moments under pressure", "method": {"name": "r²SCAN+rVV10, from cells of slightly less and more volume with the shape and atoms relaxed, at 0 K", "program": "dft", "known_error": "In our tests of r²SCAN on nine mostly stiff crystals without moments, the gap's dE/d ln V was on average 1.0 eV from the measured one and its dE/dP 7 meV per GPa, though a soft crystal's error per GPa can be many times that, and those tests say nothing of a magnet's slopes."}, "notes": ["The remaining notes are on the crystal's structure and ground state.", "Without a U, the gap in r²SCAN+rVV10 of a compound with moments on an open d shell can be several times too narrow.", "r²SCAN+rVV10 can choose the wrong magnetic order, or give one to a crystal that really has none."], "structure": {"cell": {"a": 6.528, "b": 14.673, "c": 9.281, "beta": 123.77}, "sites": [["N", "4e", 0.2255, 0.0897, 0.4657], ["H", "4e", 0.016, 0.654, 0.2669], ["H", "4e", 0.1706, 0.6466, 0.6052], ["H", "4e", 0.2107, 0.5107, 0.43], ["H", "4e", 0.3593, 0.6793, 0.5665], ["H", "4e", 0.4585, 0.013, 0.685], ["Mn", "4e", 0.3896, 0.2196, 0.6141], ["C", "4e", 0.0239, 0.5744, 0.793], ["C", "4e", 0.0449, 0.0883, 0.2965], ["C", "4e", 0.0616, 0.508, 0.2942], ["C", "4e", 0.1, 0.1627, 0.7934], ["C", "4e", 0.2184, 0.5734, 0.9677], ["C", "4e", 0.3094, 0.0098, 0.549], ["C", "4e", 0.3396, 0.66, 0.061], ["O", "4e", 0.1251, 0.1812, 0.9355], ["O", "4e", 0.1734, 0.2117, 0.7208], ["O", "4e", 0.3422, 0.6375, 0.6424], ["O", "4e", 0.364, 0.7205, 0.9725], ["O", "4e", 0.4106, 0.6673, 0.2163]], "relaxed_in": "r²SCAN+rVV10", "starting_structure": "a measured one from the Crystallography Open Database"}, "values": {"gap_slope_with_pressure_meV_per_GPa": -101, "gap_slope_with_log_volume_eV": 3.21, "least_direct_gap_slope_with_log_volume_eV": 3.21, "log_moment_slope_with_log_volume": 0.02, "hydrostatic_bulk_modulus_GPa": 32.0}, "ground_state": {"method": "r²SCAN+rVV10", "program": "dft", "energy_above_hull_meV_per_atom": 178, "band_gap_eV": 1.7, "magnetic_order": "antiferromagnetic"}, "notes_on_the_results": {"notes": ["With 2% less and more volume (steps of 0.02 in ln V), and the shape and atoms relaxed, in the same magnetic order, the pressure changes by +0.68 and −0.60 GPa, which is a bulk modulus of 32.0 GPa. Each 1% of volume changes a by 0.57%, b by 0.16% and c by 0.41%, and the angles too.", "The r²SCAN+rVV10 gap changes by −65 meV when squeezed and by +64 meV when stretched, so dE/d ln V is 3.21 eV and dE/dP is −100.6 meV per GPa.", "The gap stays direct, so the least direct gap has nearly the same slope.", "The integral of the spin density's size, which is 0.26 μB per atom, changes by −0.04% when squeezed and by +0.04% when stretched, so d ln m/d ln V is 0.02."]}, "run_times": {"this_property": ["r²SCAN+rVV10 relaxation in a fixed cell, 7 runs (152 atoms, 36 k-points, spin-polarised): from 1.9 min (3 steps) to 3.8 min (9 steps) on 16 vCPUs (AMD EPYC), summing to 20 min.", "r²SCAN+rVV10 single point with band energies, 3 runs (152 atoms, 36 k-points, spin-polarised): from 1.9 min (bands at 18 k-points) to 2.0 min (bands at 30 k-points) on 16 vCPUs (AMD EPYC), summing to 5.8 min.", "Together these used 6.9 vCPU-hours."]}}